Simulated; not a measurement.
{"subject": "Diffusion of one Al adatom at an A step (with a square microfacet) of Zn(0001)", "series": ["Adatoms at an A step (with a square microfacet) of Zn(0001), in which the adatom changes", "Al adatoms at an A step (with a square microfacet) of metals' close-packed faces, in which the substrate's metal changes"], "substrate": "The cell has Zn₁₀₈ and one adatom, in 7.78 × 18.63 Å at 90°, and is 25.7 Å high. It was cut from the hcp crystal (a = 2.594 Å in r²SCAN+rVV10, and r²SCAN+rVV10's c/a of 1.881), with close-packed rows along x, and its lowest 54 atoms are held. The slab is the vicinal (1 0 -1 8) face, whose straight steps have no kinks and lie only four or five rows apart. The clean slab was relaxed in each semilocal method, also from one random shake, which found nothing lower by over 0.02 eV. No other reconstruction was tried, whatever the real face does.", "method": {"r²SCAN+rVV10": "Plane-wave PAW in the DFT code, with a cutoff of 450 eV (the middle of a smooth one), 4 × 2 k-points shifted off Γ, Gaussian smearing of 0.15 eV extrapolated to zero, and a dipole correction. Sites and saddles were run without spin, unless a test of each found a lower magnetic state. Each site and saddle is converged to 0.03 eV/Å on DFT's own forces, and each saddle's DFT curvature along its path is negative or nearly zero, unless a doubt says otherwise. Forces had an SCF tolerance of 1e-6 eV an atom, which is looser than the default. Each energy had the default, and the program's search for lower electronic states.", "PBEsol": "Converged in the same way at its own lattice constant (+0.1%), with a cutoff of 420 eV. Its points began at r²SCAN+rVV10's, and it had no search of its own for other sites or paths.", "RPBE": "Converged in the same way at its own lattice constant (+3.2%), with a cutoff of 420 eV. r²SCAN+rVV10's points didn't give its barriers, so it had a search of its own, from those paths.", "search": "The learned potential PET-MAD-S v1.6.0 and then PET-OMAD-S v1.0.0, corrected to this case's 83 r²SCAN+rVV10 points, proposed the structures. From 18 unlike places it found 4 sites and traced 4 paths between sites, and 4 exchanges with one surface atom, of which DFT followed the lowest if it came within about 0.6 eV of the hops. Every energy here is DFT's, but which sites a saddle joins, and the stability of each point in other directions, rest on that corrected potential.", "left_out": "The energies have no zero-point or thermal part, and no spin–orbit coupling. The cell is neutral, and the surface has no defects but those named."}, "known_errors": ["Against 5 measured barriers along steps, r²SCAN+rVV10's median error is 35% (0.27 eV), and against 10 measured Ehrlich–Schwoebel barriers it is 0.15 eV (120% of their mean size), with 0.68 eV the worst. PBEsol's are 39% and 136%, and RPBE's 30% and 98%. Always guessing the median measured value would err by 18% and 0.05 eV (44%), so both miss our marks. It was noticed afterwards that one measured descent probably counts from a trap at the step's brink. Counted so, r²SCAN+rVV10's median error falls to 0.10 eV (85%), which still misses. Real steps have kinks, at which descent can be easier. On flat faces, mostly of metals, r²SCAN+rVV10's barriers have a median error of 26% against 87 measurements, which misses our mark of 20%.", "Against 26 measured adsorption energies of metal atoms, nearly all on metals, r²SCAN+rVV10's median error is 26% (0.53 eV; always guessing the measured median gives 15%), and it binds too strongly in 21. That misses our mark of 10%.", "A harder search from other starts, begun on another potential, was made for 7 random cases of this sort (1 slower one had not ended, and may do worse). It changed none of 27 barriers by over 0.03 eV, and 1 more had a value in only one of the searches. Rearranged structures are only met by chance, and it met one over 0.1 eV below the usual search's lowest in none of those cases.", "In 4 random cases at steps, one more layer with a finer k-mesh and more vacuum changed barriers by a mean of 0.02 eV (4% of their mean size) and at most 0.05 eV, and adsorption energies by a mean of 0.01 eV (1% or less of their mean size) and at most 0.01 eV. It changed one case's Ehrlich–Schwoebel barriers by more, from +0.09 to -0.06 eV by a hop, and from -0.07 to -0.16 by exchange. Wider terraces weren't tried. "], "meanings": "An adsorption energy is from the clean slab and the free atom, and is negative where the atom binds. The terrace's hop runs along the step, between the first and second rows behind the edge's own. A barrier for descending counts from the lowest site at the brink, or from the terrace's if the brink has none. An Ehrlich–Schwoebel barrier is the descent's saddle less that of the terrace's hop. In an exchange the adatom takes the place of an atom of the edge, and pushes it out to the step's foot. Exchange on the terrace and along the foot isn't covered, though on some (100) faces it is the terrace's easier move.", "doubts": ["Some of these results are doubtful; see the notes after them."], "energies_eV": {"barrier for hopping along the step's foot": {"r²SCAN+rVV10": 0.212, "PBEsol": 0.178, "RPBE": 0.163}, "barrier for descending by a hop": {"r²SCAN+rVV10": 0.137, "PBEsol": 0.128, "RPBE": 0.141}, "barrier for descending by exchange": {"r²SCAN+rVV10": 0.052, "PBEsol": 0.019, "RPBE": 0.003}, "adsorption energy at the step's foot": {"r²SCAN+rVV10": -3.268, "PBEsol": -3.328, "RPBE": -2.65}}, "not_found": ["The barrier for hopping on the terrace isn't given in RPBE, as RPBE's lowest route has its top at the brink, between the edge's row and the first one behind it. That route's top lies 0.00 eV above the site.", "Nor is any Ehrlich–Schwoebel barrier given in RPBE, as those count from the terrace's saddle."], "agreement_between_methods": ["The barrier for hopping along the step's foot spans 0.049 eV among these 3 methods, or 27% of their mean size.", "The adsorption energy at the step's foot spans 0.678 eV among these 3 methods, or 22% of their mean size.", "Of descent by a hop and descent by exchange, descent by exchange is lower in r²SCAN+rVV10, PBEsol and RPBE."], "rates_per_second": {"about": "At 25, 100, 250 and 400 °C, for crossing one copy of that saddle from the site that its barrier counts from, by transition-state theory with no tunnelling or recrossing. Every method takes r²SCAN+rVV10's prefactors, which treat the adatom alone, on a held slab, as a quantum harmonic oscillator. The prefactors haven't been checked against measurements, and an error of 0.1 eV in a barrier changes a rate 49-fold at 25 °C and 5.6-fold at 400 °C.", "hopping on the terrace": {"prefactor": "2.6e12, 2.6e12, 2.6e12, 2.6e12 (from vibrations of 2.2, 2.9 and 6.1 THz at the site, and 2.4 and 6.3 THz across the saddle)", "note": "The barrier is under 3 kT from 25 °C in r²SCAN+rVV10 and PBEsol. The motion is then no longer by separate hops, and the rate is only a scale.", "r²SCAN+rVV10": "8.8e11, 1.1e12, 1.4e12, 1.6e12", "PBEsol": "9.9e11, 1.2e12, 1.5e12, 1.7e12", "fastest_over_slowest": "1.1, 1.1, 1.1, 1.1"}, "hopping along the step's foot": {"prefactor": "4.7e12, 4.7e12, 4.6e12, 4.6e12 (from vibrations of 4.7, 5.6 and 7.3 THz at the site, and 5.6 and 7.5 THz across the saddle)", "note": "The barrier is under 3 kT from 400 °C in RPBE. The motion is then no longer by separate hops, and the rate is only a scale.", "r²SCAN+rVV10": "1.2e9, 6.4e9, 4.2e10, 1.2e11", "PBEsol": "4.6e9, 1.8e10, 8.9e10, 2.1e11", "RPBE": "8.2e9, 2.9e10, 1.2e11, 2.8e11", "fastest_over_slowest": "6.7, 4.6, 3, 2.3"}, "descending by a hop": {"prefactor": "2.0e12, 2.0e12, 2.0e12, 2.0e12 (from vibrations of 2.2, 2.9 and 6.1 THz at the site, and 3.3 and 6.0 THz across the saddle)", "note": "The barrier is under 3 kT from 250 °C in PBEsol, and from 400 °C in r²SCAN+rVV10 and RPBE. The motion is then no longer by separate hops, and the rate is only a scale.", "r²SCAN+rVV10": "9.9e9, 2.9e10, 9.7e10, 1.9e11", "PBEsol": "1.4e10, 3.8e10, 1.2e11, 2.2e11", "RPBE": "8.4e9, 2.5e10, 8.9e10, 1.8e11", "fastest_over_slowest": "1.7, 1.5, 1.3, 1.3"}, "descending by exchange": {"prefactor": "2.6e12, 2.6e12, 2.6e12, 2.6e12 (assumed to be that for hopping on the terrace, so these rates may be tenfold off or more)", "note": "The barrier is under 3 kT from 25 °C in r²SCAN+rVV10, PBEsol and RPBE. The motion is then no longer by separate hops, and the rate is only a scale.", "r²SCAN+rVV10": "3.5e11, 5.2e11, 8.2e11, 1.1e12", "PBEsol": "1.3e12, 1.5e12, 1.7e12, 1.9e12", "RPBE": "2.3e12, 2.4e12, 2.4e12, 2.5e12", "fastest_over_slowest": "6.7, 4.6, 3, 2.3"}}, "sites_and_saddles_in_r²SCAN+rVV10": {"terrace site": {"nearest_neighbours_A": "2 Zn at 2.63, 1 Zn at 2.83, 1 Zn at 2.92", "distance_beyond_the_edge's_row_A": -4.47, "height_over_the_edge's_row_A": 2.38, "most_displaced_atom_of_the_slab": "Zn, by 0.25 Å", "adatom's_Bader_charge_e": 0.45, "adatom's_Hirshfeld_moment_muB": 0.0, "change_in_the_work_function_eV": 0.04, "atoms_around_the_adatom_A": "Al 0.00 0.00 0.00; Zn -1.34 0.70 -2.15; Zn 1.36 0.70 -2.14; Zn 0.01 -1.48 -2.42; Zn 0.01 2.67 -1.17; Zn -2.59 -1.47 -2.54; Zn 2.61 -1.47 -2.54; Zn -2.60 2.76 -1.34; Zn 2.62 2.76 -1.34"}, "saddle on the terrace": {"nearest_neighbours_A": "1 Zn at 2.54, 1 Zn at 2.77, 1 Zn at 2.84, 1 Zn at 2.85", "distance_beyond_the_edge's_row_A": -3.86, "height_over_the_edge's_row_A": 2.33, "most_displaced_atom_of_the_slab": "Zn, by 0.50 Å", "adatom's_Bader_charge_e": 0.45, "adatom's_Hirshfeld_moment_muB": 0.0, "change_in_the_work_function_eV": 0.06, "adatom's_rough_share_of_the_motion_along_the_path": 0.57, "atoms_around_the_adatom_A": "Al 0.00 0.00 0.00; Zn 0.29 0.13 -2.52; Zn -1.05 2.13 -1.43; Zn -2.30 -0.07 -1.66; Zn 1.54 2.06 -1.23; Zn 2.85 -0.03 -1.82; Zn -1.03 -2.07 -2.60; Zn 1.58 -2.07 -2.64"}, "saddle of the descent by a hop": {"energy_over_the_terrace_site_eV": 0.137, "nearest_neighbours_A": "1 Zn at 2.56, 1 Zn at 2.57", "distance_beyond_the_edge's_row_A": 0.82, "height_over_the_edge's_row_A": 2.06, "most_displaced_atom_of_the_slab": "Zn, by 0.09 Å", "adatom's_Bader_charge_e": 0.51, "adatom's_Hirshfeld_moment_muB": 0.0, "change_in_the_work_function_eV": -0.01, "adatom's_rough_share_of_the_motion_along_the_path": 0.95, "atoms_around_the_adatom_A": "Al 0.00 0.00 0.00; Zn -1.35 -0.19 -2.17; Zn 1.36 -0.19 -2.17; Zn 0.01 -2.39 -2.48; Zn -2.59 -2.41 -2.48; Zn -1.29 1.97 -3.63; Zn 2.60 -2.41 -2.48; Zn 1.31 1.97 -3.63"}, "saddle of the descent by exchange": {"energy_over_the_terrace_site_eV": 0.052, "nearest_neighbours_A": "1 Zn at 2.57, 1 Zn at 2.71, 1 Zn at 2.73", "distance_beyond_the_edge's_row_A": -2.6, "height_over_the_edge's_row_A": 2.34, "most_displaced_atom_of_the_slab": "Zn, by 0.35 Å", "adatom's_Bader_charge_e": 0.47, "adatom's_Hirshfeld_moment_muB": 0.0, "change_in_the_work_function_eV": 0.06, "adatom's_rough_share_of_the_motion_along_the_path": 0.7, "atoms_around_the_adatom_A": "Al 0.00 0.00 0.00; Zn 0.94 1.09 -2.13; Zn -1.74 0.98 -1.83; Zn -0.44 -1.16 -2.43; Zn 2.15 -1.17 -2.23; Zn -0.41 3.12 -1.39; Zn -3.04 -1.16 -2.34; Zn 3.48 1.00 -1.87; Zn 2.20 3.22 -1.46"}, "site at the step's foot": {"nearest_neighbours_A": "1 Zn at 2.55, 2 Zn at 2.57, 2 Zn at 2.65", "distance_beyond_the_edge's_row_A": 2.31, "height_over_the_edge's_row_A": -0.01, "most_displaced_atom_of_the_slab": "Zn, by 0.26 Å", "adatom's_Bader_charge_e": 0.72, "adatom's_Hirshfeld_moment_muB": 0.0, "change_in_the_work_function_eV": 0.0, "atoms_around_the_adatom_A": "Al 0.00 0.00 0.00; Zn 0.00 2.11 -1.42; Zn -1.35 -2.14 -0.45; Zn 1.35 -2.14 -0.45; Zn -1.34 -0.01 -2.29; Zn 1.35 -0.01 -2.29; Zn 0.00 -2.19 -2.84; Zn -2.60 2.13 -1.63; Zn 2.60 2.13 -1.63"}, "saddle along the step's foot": {"energy_over_the_terrace_site_eV": -0.707, "nearest_neighbours_A": "1 Zn at 2.50, 1 Zn at 2.57, 2 Zn at 2.66", "distance_beyond_the_edge's_row_A": 2.53, "height_over_the_edge's_row_A": -0.14, "most_displaced_atom_of_the_slab": "Zn, by 0.60 Å", "adatom's_Bader_charge_e": 0.65, "adatom's_Hirshfeld_moment_muB": 0.0, "change_in_the_work_function_eV": -0.02, "adatom's_rough_share_of_the_motion_along_the_path": 0.83, "atoms_around_the_adatom_A": "Al 0.00 0.00 0.00; Zn 0.00 -2.49 -0.28; Zn 0.00 -0.23 -2.56; Zn -1.30 1.85 -1.39; Zn 1.31 1.85 -1.40; Zn -2.57 -0.29 -1.93; Zn 2.57 -0.29 -1.94; Zn -2.60 -2.48 -0.43; Zn 2.60 -2.48 -0.43; Zn -1.29 -2.45 -2.79; Zn 1.30 -2.45 -2.79; Zn 0.00 4.04 -0.99"}}, "clean_surface": {"work_function_eV": {"r²SCAN+rVV10": 4.3, "PBEsol": 4.27, "RPBE": 3.96}}, "free_atom": {"moment_muB": {"r²SCAN+rVV10": 1.0, "PBEsol": 1.0, "RPBE": 1.0}}, "notes_on_the_results": {"doubts": ["The search in r²SCAN+rVV10 ended with a site or path that DFT hadn't converged and that might change a barrier.", "The search met a structure in which the atom has gone beneath the surface, or displaced or reacted with its atoms, and which is 0.13 eV lower in RPBE. So any barriers are those of a metastable adatom, and the barrier to that structure, which wasn't calculated, may be lower."]}, "run_times": ["r²SCAN+rVV10 relaxation of a bulk metal in the DFT code (2 atoms): 10 s on 8 vCPUs (AMD EPYC).", "r²SCAN+rVV10 relaxation of a clean slab (108 atoms): 30 s on one H100.", "search for sites and paths on the learned potential PET-MAD-S v1.6.0 (109 atoms): 561 s on 8 vCPUs (AMD EPYC).", "r²SCAN+rVV10 single points that steer the search in the DFT code, 9 runs (109 atoms): 12 to 23 s each on one H100.", "search for sites and paths on the learned potential PET-OMAD-S v1.0.0, corrected to the DFT points so far, 8 runs (109 atoms): 262 to 895 s each on 8 vCPUs (AMD EPYC, Intel Xeon).", "r²SCAN+rVV10 points that settle a minimum, and its search for lower states, in the DFT code, 3 runs (109 atoms): 33 to 35 s each on one H100.", "r²SCAN+rVV10 points that settle a saddle, and its search for lower states, in the DFT code, 9 runs (109 atoms): 30 to 210 s each on one H100.", "r²SCAN+rVV10 single point of a clean slab, with the search for lower states, in the DFT code (108 atoms): 27 s on one H100.", "r²SCAN+rVV10 states of a free atom in the DFT code (1 atoms): 222 s on 8 vCPUs (AMD EPYC).", "r²SCAN+rVV10 single points for the adatom's vibrations in the DFT code, 5 runs (109 atoms): 22 to 28 s each on one H100.", "PBEsol relaxation of a bulk metal in the DFT code (2 atoms): 8 s on 8 vCPUs (AMD EPYC).", "PBEsol relaxation of a clean slab, 2 runs (108 atoms): 9 to 20 s each on one H100.", "PBEsol single point of a clean slab, with the search for lower states, in the DFT code (108 atoms): 20 s on one H100.", "PBEsol states of a free atom in the DFT code (1 atoms): 65 s on 8 vCPUs (AMD EPYC).", "PBEsol points that settle a minimum, and its search for lower states, in the DFT code, 2 runs (109 atoms): 24 to 34 s each on one H100.", "PBEsol points that settle a saddle, and its search for lower states, in the DFT code, 5 runs (109 atoms): 28 to 40 s each on one H100.", "RPBE relaxation of a bulk metal in the DFT code (2 atoms): 8 s on 8 vCPUs (AMD EPYC).", "RPBE relaxation of a clean slab, 2 runs (108 atoms): 11 to 21 s each on one H100.", "RPBE single point of a clean slab, with the search for lower states, in the DFT code (108 atoms): 20 s on one H100.", "RPBE states of a free atom in the DFT code (1 atoms): 41 s on 8 vCPUs (AMD EPYC).", "RPBE points that settle a minimum, and its search for lower states, in the DFT code, 5 runs (109 atoms): 30 to 62 s each on one H100.", "RPBE points that settle a saddle, and its search for lower states, in the DFT code, 8 runs (109 atoms): 34 to 61 s each on one H100.", "RPBE single points that steer the search in the DFT code, 6 runs (109 atoms): 10 to 21 s each on one H100.", "search for sites and paths on the learned potential PET-OMat-S v1.0.0, corrected to the DFT points so far, 2 runs (109 atoms): 435 to 447 s each on 8 vCPUs (Intel Xeon)."]}